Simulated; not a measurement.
{"material": "amorphous SiO₂/largely crystalline HfO₂ with an oxide layer of Ga, at 3.6×10¹⁴ cations/cm²", "family": "thinner and thicker dipole layers between amorphous silica and largely crystalline hafnia", "design": {"dopant": "Ga", "codopant": null, "share": 50, "cations": 4}, "added_cations_1e14_per_cm2": {"Ga": 3.63}, "method": "Learned potentials made this structure. NEP89 quenched the two films, and PET-MAD relaxed them, and then, with every mass set to 25 u, melted the middle of the stack at 5000 K, held it at 3200 K for 4.5 ps, cooled it to 1400 K in 9 ps and then to 100 K, and relaxed it. r²SCAN at 500 eV (PAW, Γ point, dipole correction) then relaxed it for up to 12 steps, towards 0.12 eV/Å. Atoms tagged 0 stayed where the potentials put them, and those tagged 2 moved as one body. The undoped stacks' and crystalline oxides' values were calculated beforehand in the DFT code, with the same PAW files. A threshold shift is the vacuum step of a blank, which is the same stack with a layer of HfO₂, less this stack's. The blank's layer has as many cations as this one. What HSE06 adds to the blank is taken from a blank with eight. No cell was tested for whether bonds still join the silica to the hafnia.", "check_against_measurements": "At this dose the method failed its check. With La, Al and Y, mean shifts from the blank were 0.165 V off, where predicting no shift gives 0.166, though the three came out in the measured order. From the stack with no layer, which wasn't the check's zero, they were 0.05 V off. The measured values were interpolated or scaled from other doses, and the other elements and quantities are unchecked at this one. No measured shift was compared for Ga.", "limits": "There is no silicon channel, gate metal or fixed charge, and the layer was put at the interface by hand. The potentials have no explicit long-range electrostatics. PET-MAD's energies favour large dipoles more than r²SCAN's do, so it probably exaggerates differences between layers. The slab's free faces can set its gap. The melt's height is fixed by an assumed volume for each oxide, which the added thickness mostly repeats.", "note": "This is one small glass. Its step scatters from glass to glass by 0.6 to 1.2 V, depending on the layer, so only the mean of many is a prediction. A state's shares are as the DFT code divides it among the atoms, and another division would give other shares.", "zero_of_the_shifts": "The blank only adds HfO₂ to HfO₂, which should shift nothing, yet its vacuum step lies 0.21 ± 0.05 V from that of the stack with no layer, for an unknown cause. So the zero of these shifts is unsure by about that much, and those from the blank were mostly more negative than the measured ones.", "threshold_shift_of_all_cells_V": {"mean": 0.1, "standard_error": 0.074, "cells": 126, "mean_from_the_stack_with_no_layer": 0.311}, "r2SCAN": {"vacuum_step_hafnia_less_silica_eV": -0.991, "slab_gap_eV": 4.035, "highest_filled_state_shares": {"O": 0.96, "Si": 0.0, "Hf": 0.04, "Ga": 0.0}, "lowest_empty_state_shares": {"O": 0.49, "Si": 0.01, "Hf": 0.2, "Ga": 0.31}, "threshold_shift_V": -0.383, "largest_force_left_eV_per_angstrom": 0.099, "dopants": {"Ga": {"effective_coordination_number": 4.29, "oxygen_bond_angstrom": 1.892, "share_of_its_oxygens_on_Si": 0.07, "share_of_its_oxygens_on_Hf": 1.0}}, "Si_O_Si_bridges": 46, "oxygens_on_one_Si": 4, "O_O_bonds": 0}, "structure_from_the_learned_potentials": {"cell_angstrom": [10.5, 10.5, 27.0], "elements": "O O O O Si O Si O O O O O Si O O Si Si Si O Si Si O O O Si O Si O O Si O O O Si O O O O O Si Si O O Si O O O O O Si Si O O O O O O Si Si O Si O O O Si Si O O Si O O Si O Hf Hf O O O O O O O O O O O O Hf O O Hf Hf O O O Hf Hf O O Hf O Hf Hf O Hf Hf Hf Hf O O Hf O Hf O O O O O O O O O O Hf O O O O Hf Hf Hf Hf O O O O Hf O Hf O O Hf O O O O Ga O Ga O Ga O Ga O", "tags": "0100111100100001010001101111000100100000111011001000101111110001101011012121122222111221122212221112111211211122221211112111212221121222222121111111111111", "positions_angstrom": [[7.958, 3.794, 7.393], [6.285, 8.544, 9.76], [5.118, 6.359, 5.092], [9.864, 5.05, 5.842], [3.154, 9.141, 9.3], [1.254, 3.23, 9.897], [4.315, 3.955, 9.914], [4.922, 2.44, 16.344], [9.252, 0.925, 7.544], [0.346, 1.408, 5.411], [8.044, 4.877, 12.126], [6.62, 9.999, 7.406], [1.799, 3.466, 8.355], [5.679, 4.941, 7.181], [5.818, 0.955, 5.233], [0.7, 7.569, 11.589], [1.825, 1.175, 6.088], [8.453, 6.381, 11.671], [1.164, 7.209, 6.299], [4.845, 2.131, 5.784], [5.746, 4.946, 5.549], [5.89, 3.742, 9.444], [7.194, 2.232, 11.904], [1.703, 10.051, 6.094], [2.062, 2.826, 11.329], [4.872, 7.72, 11.892], [6.24, 8.481, 11.399], [1.938, 3.71, 12.674], [5.318, 7.782, 7.422], [0.31, 5.913, 6.873], [3.46, 8.271, 5.748], [3.654, 2.801, 10.877], [8.858, 8.914, 8.573], [5.643, 9.071, 8.355], [3.609, 7.658, 9.713], [2.117, 8.838, 8.173], [7.311, 4.863, 5.084], [4.976, 3.59, 5.032], [1.847, 2.175, 7.376], [2.095, 8.552, 6.574], [9.463, 7.496, 9.137], [0.738, 9.233, 12.051], [8.022, 0.579, 9.977], [9.296, 1.217, 5.914], [8.926, 2.901, 13.736], [3.364, 3.936, 8.603], [4.357, 10.012, 8.673], [9.771, 6.56, 7.899], [8.508, 6.56, 10.055], [6.4, 3.652, 7.865], [5.002, 7.804, 5.822], [8.697, 2.614, 5.338], [0.331, 7.737, 10.016], [8.28, 0.032, 5.365], [1.364, 1.366, 11.695], [0.028, 0.098, 9.732], [4.169, 5.354, 10.789], [9.115, 0.016, 8.902], [7.624, 0.679, 11.574], [2.214, 7.0, 11.815], [6.719, 10.214, 5.769], [3.318, 1.574, 5.511], [5.481, 2.404, 7.294], [10.046, 6.221, 16.837], [1.073, 10.489, 10.931], [8.514, 4.124, 5.896], [2.53, 10.006, 10.47], [6.064, 8.851, 5.144], [7.59, 3.483, 12.898], [7.416, 7.569, 12.085], [1.253, 4.799, 7.606], [3.718, 6.872, 11.108], [6.247, 2.479, 20.144], [8.898, 9.436, 17.876], [7.712, 2.476, 21.537], [2.223, 6.596, 17.001], [0.836, 4.378, 15.342], [0.994, 5.979, 20.147], [0.994, 9.484, 20.144], [0.996, 2.482, 20.154], [8.97, 9.492, 19.946], [3.758, 7.733, 21.903], [4.499, 7.802, 18.186], [0.894, 7.814, 14.456], [7.271, 2.907, 17.189], [6.564, 4.225, 21.966], [3.721, 9.493, 19.948], [0.947, 0.798, 16.649], [4.825, 10.2, 16.064], [3.756, 4.231, 21.914], [5.134, 7.727, 20.438], [7.716, 5.976, 21.536], [6.436, 10.05, 11.852], [1.319, 7.732, 21.956], [8.972, 2.48, 19.955], [5.128, 0.729, 20.436], [1.694, 9.501, 13.998], [8.178, 4.856, 15.811], [6.155, 5.796, 17.038], [10.378, 0.732, 20.439], [2.434, 0.741, 18.08], [3.722, 9.653, 17.741], [0.771, 7.76, 16.45], [6.569, 7.727, 21.962], [4.016, 5.835, 17.677], [9.109, 0.821, 14.495], [7.716, 9.481, 21.533], [3.497, 2.568, 17.849], [7.243, 0.678, 15.069], [3.561, 9.644, 13.586], [2.466, 5.979, 21.533], [6.243, 9.478, 20.147], [2.465, 2.48, 21.541], [9.004, 4.231, 21.91], [9.768, 9.825, 16.05], [1.312, 0.729, 21.965], [8.845, 0.312, 12.578], [2.399, 4.279, 18.01], [7.76, 0.571, 18.064], [4.873, 4.1, 18.371], [9.003, 0.729, 21.911], [0.05, 8.307, 18.274], [0.738, 0.666, 14.473], [6.103, 4.121, 15.92], [6.561, 0.729, 21.962], [9.906, 4.073, 18.206], [3.754, 0.732, 21.91], [1.316, 4.233, 21.968], [10.381, 7.732, 20.434], [6.329, 1.064, 16.811], [8.195, 5.879, 17.635], [10.38, 4.229, 20.442], [10.246, 0.836, 18.306], [8.971, 5.982, 19.95], [9.008, 7.733, 21.903], [3.724, 5.977, 19.95], [2.465, 9.484, 21.531], [3.721, 2.484, 19.955], [5.128, 4.226, 20.441], [7.872, 7.787, 17.647], [6.245, 5.975, 20.151], [2.717, 3.545, 14.586], [4.952, 0.701, 18.357], [2.08, 9.501, 16.238], [3.829, 2.064, 13.905], [9.968, 6.741, 12.242], [9.585, 3.841, 15.232], [9.732, 2.133, 16.126], [4.341, 0.481, 14.471], [6.438, 3.817, 13.958], [8.927, 2.332, 17.989], [2.215, 2.314, 16.15], [0.874, 4.872, 17.191], [4.012, 4.773, 15.648]]}, "structure_after_r2SCAN": {"cell_angstrom": [10.5, 10.5, 27.0], "elements": "O O O O Si O Si O O O O O Si O O Si Si Si O Si Si O O O Si O Si O O Si O O O Si O O O O O Si Si O O Si O O O O O Si Si O O O O O O Si Si O Si O O O Si Si O O Si O O Si O Hf Hf O O O O O O O O O O O O Hf O O Hf Hf O O O Hf Hf O O Hf O Hf Hf O Hf Hf Hf Hf O O Hf O Hf O O O O O O O O O O Hf O O O O Hf Hf Hf Hf O O O O Hf O Hf O O Hf O O O O Ga O Ga O Ga O Ga O", "tags": "0100111100100001010001101111000100100000111011001000101111110001101011012121122222111221122212221112111211211122221211112111212221121222222121111111111111", "positions_angstrom": [[7.958, 3.794, 7.393], [6.269, 8.542, 9.758], [5.118, 6.359, 5.092], [9.864, 5.05, 5.842], [3.148, 9.154, 9.299], [1.222, 3.218, 9.861], [4.305, 3.97, 9.911], [4.799, 2.618, 16.138], [9.252, 0.925, 7.544], [0.346, 1.408, 5.411], [7.961, 4.922, 12.001], [6.62, 9.999, 7.406], [1.799, 3.466, 8.355], [5.679, 4.941, 7.181], [5.818, 0.955, 5.233], [0.669, 7.595, 11.602], [1.825, 1.175, 6.088], [8.409, 6.432, 11.633], [1.164, 7.209, 6.299], [4.845, 2.131, 5.784], [5.746, 4.946, 5.549], [5.878, 3.753, 9.438], [7.092, 2.267, 11.782], [1.703, 10.051, 6.094], [2.027, 2.85, 11.287], [4.844, 7.739, 11.901], [6.2, 8.51, 11.395], [1.82, 3.832, 12.543], [5.318, 7.782, 7.422], [0.31, 5.913, 6.873], [3.46, 8.271, 5.748], [3.623, 2.82, 10.862], [8.858, 8.914, 8.573], [5.643, 9.071, 8.355], [3.603, 7.676, 9.715], [2.117, 8.838, 8.173], [7.311, 4.863, 5.084], [4.976, 3.59, 5.032], [1.847, 2.175, 7.376], [2.095, 8.552, 6.574], [9.466, 7.504, 9.131], [0.689, 9.276, 11.988], [7.947, 0.583, 9.9], [9.296, 1.217, 5.914], [8.814, 2.983, 13.586], [3.358, 3.946, 8.597], [4.357, 10.012, 8.673], [9.771, 6.56, 7.899], [8.463, 6.613, 10.026], [6.4, 3.652, 7.865], [5.002, 7.804, 5.822], [8.697, 2.614, 5.338], [0.324, 7.728, 10.016], [8.28, 0.032, 5.365], [1.355, 1.387, 11.674], [-0.007, 0.138, 9.711], [4.156, 5.373, 10.782], [9.087, 0.017, 8.888], [7.542, 0.717, 11.485], [2.188, 7.022, 11.796], [6.719, 10.214, 5.769], [3.318, 1.574, 5.511], [5.481, 2.404, 7.294], [9.904, 6.368, 16.613], [1.048, 10.523, 10.891], [8.514, 4.124, 5.896], [2.504, 10.046, 10.429], [6.064, 8.851, 5.144], [7.478, 3.536, 12.754], [7.394, 7.627, 12.078], [1.253, 4.799, 7.606], [3.696, 6.888, 11.107], [6.094, 2.653, 19.933], [8.756, 9.584, 17.681], [7.558, 2.65, 21.326], [2.083, 6.76, 16.818], [0.703, 4.51, 15.159], [0.84, 6.153, 19.936], [0.841, 9.657, 19.933], [0.843, 2.656, 19.943], [8.816, 9.666, 19.736], [3.604, 7.907, 21.692], [4.374, 7.977, 17.982], [0.861, 7.935, 14.275], [7.137, 3.078, 17.004], [6.411, 4.398, 21.755], [3.568, 9.667, 19.737], [0.839, 0.956, 16.487], [4.689, 10.382, 15.864], [3.603, 4.405, 21.703], [4.98, 7.901, 20.227], [7.563, 6.15, 21.325], [6.363, 10.093, 11.809], [1.166, 7.906, 21.745], [8.819, 2.654, 19.744], [4.974, 0.903, 20.225], [1.645, 9.66, 13.902], [8.042, 5.011, 15.6], [6.045, 5.959, 16.862], [10.225, 0.906, 20.228], [2.307, 0.901, 17.909], [3.597, 9.822, 17.54], [0.624, 7.899, 16.256], [6.416, 7.901, 21.751], [3.885, 6.018, 17.47], [9.003, 0.912, 14.359], [7.563, 9.655, 21.322], [3.374, 2.738, 17.655], [7.112, 0.814, 14.875], [3.482, 9.824, 13.4], [2.313, 6.153, 21.322], [6.09, 9.652, 19.937], [2.311, 2.654, 21.33], [8.85, 4.405, 21.699], [9.659, 9.946, 15.867], [1.159, 0.903, 21.754], [8.79, 0.368, 12.455], [2.259, 4.441, 17.812], [7.624, 0.728, 17.848], [4.733, 4.273, 18.153], [8.85, 0.902, 21.7], [-0.102, 8.446, 18.078], [0.64, 0.806, 14.33], [5.976, 4.297, 15.728], [6.408, 0.903, 21.751], [9.759, 4.238, 18.003], [3.601, 0.906, 21.699], [1.162, 4.407, 21.757], [10.228, 7.906, 20.223], [6.194, 1.236, 16.611], [8.06, 6.042, 17.437], [10.227, 4.402, 20.231], [10.107, 0.996, 18.11], [8.818, 6.156, 19.739], [8.855, 7.907, 21.692], [3.57, 6.151, 19.739], [2.312, 9.658, 21.32], [3.568, 2.658, 19.745], [4.975, 4.399, 20.23], [7.736, 7.946, 17.435], [6.092, 6.149, 19.94], [2.602, 3.708, 14.438], [4.823, 0.876, 18.146], [1.963, 9.644, 16.081], [3.712, 2.243, 13.733], [9.917, 6.767, 12.221], [9.45, 3.974, 15.057], [9.602, 2.272, 15.956], [4.302, 0.666, 14.242], [6.305, 3.895, 13.778], [8.783, 2.484, 17.792], [2.097, 2.466, 15.98], [0.733, 5.031, 17.004], [3.897, 4.965, 15.453]]}, "run_times": ["melt and quench of 2 cells with the learned potential PET-MAD, 64 runs (154 atoms): 1,950 to 4,652 s each on 4 vCPUs (AMD EPYC, Intel Xeon).", "r²SCAN relaxation, 128 runs (154 atoms): 86 to 663 s each on 16 vCPUs (AMD EPYC, Intel Xeon).", "HSE06 single point, 4 runs (154 atoms): 330 to 685 s each on 16 vCPUs (AMD EPYC, Intel Xeon)."]}